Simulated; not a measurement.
{"formula": "Na2S4O6·2H2O", "space_group": "C2", "property": "infrared spectrum", "method": {"name": "r²SCAN, from the harmonic vibrations at Γ and the Born charges", "program": "dft", "known_error": "In our tests of r²SCAN on 200 measured infrared and Raman lines of 41 crystals, half of the frequencies were within 1.6% and nine in ten within 7%, soft ones worst, but no intensity was compared with a measurement."}, "notes": ["By symmetry, the optical modes are 26A + 25B, seen in both Raman and infrared spectra.", "Only a few kinds of bond are examined in naming a mode's motion, so it may also stretch others.", "The lines are at their harmonic, transverse frequencies. Stability away from Γ wasn't calculated. Intensities are areas, averaged over directions and for a mole of the formula as it's written. A relative one has the largest as 100. Brackets give the direction of the field that is absorbed. Only the main shares of the kinetic energy are given.", "Harmonic stretches of bonds to H lie several per cent above the real ones.", "The remaining notes are on the crystal's structure and ground state.", "The gap in r²SCAN is typically 20 to 30% too narrow, by our tests."], "caution": "Some of these results are doubtful; see the notes after them.", "structure": {"cell": {"a": 14.514, "b": 6.331, "c": 5.42, "beta": 105.7}, "sites": [["Na", "4c", 0.2278, 0, 0.4784], ["H", "4c", 0.086, 0.6464, 0.258], ["H", "4c", 0.0975, 0.6559, 0.5519], ["S", "4c", 0.0234, 0.085, 0.8414], ["S", "4c", 0.1343, 0.3193, 0.9168], ["O", "4c", 0.0892, 0.5271, 0.8836], ["O", "4c", 0.1245, 0.7058, 0.4171], ["O", "4c", 0.1813, 0.2672, 0.7183], ["O", "4c", 0.193, 0.2801, 0.1767]], "relaxed_in": "r²SCAN", "starting_structure": "a calculated one from the Materials Project"}, "values": {"infrared_active_lines": 51, "strongest_line_cm-1": 3724, "its_intensity_km_per_mol": 1110, "total_intensity_km_per_mol": 8046, "highest_polar_longitudinal_frequency_cm-1": 3737, "lines": [{"frequency_cm-1": 64, "symmetry": "B (⊥ b)", "relative_intensity": 0, "raman_active": true, "kinetic_energy": "S 66%, O 31%"}, {"frequency_cm-1": 79, "symmetry": "A (∥ b)", "relative_intensity": 0, "raman_active": true, "kinetic_energy": "O 82%"}, {"frequency_cm-1": 88, "symmetry": "B (⊥ b)", "relative_intensity": 2, "raman_active": true, "kinetic_energy": "O 74%"}, {"frequency_cm-1": 91, "symmetry": "A (∥ b)", "relative_intensity": 0, "raman_active": true, "kinetic_energy": "O 65%, S 27%", "motion": "bends S₄O₆ groups"}, {"frequency_cm-1": 97, "symmetry": "B (⊥ b)", "relative_intensity": 2, "raman_active": true, "kinetic_energy": "O 83%"}, {"frequency_cm-1": 105, "symmetry": "A (∥ b)", "relative_intensity": 0, "raman_active": true, "kinetic_energy": "O 68%", "motion": "shifts H₂O groups"}, {"frequency_cm-1": 111, "symmetry": "B (⊥ b)", "relative_intensity": 1, "raman_active": true, "kinetic_energy": "O 61%, S 32%", "motion": "turns S₄O₆ groups"}, {"frequency_cm-1": 119, "symmetry": "A (∥ b)", "relative_intensity": 0, "raman_active": true, "kinetic_energy": "O 52%, S 31%, Na 15%", "motion": "bends S₄O₆ groups"}, {"frequency_cm-1": 125, "symmetry": "A (∥ b)", "relative_intensity": 0, "raman_active": true, "kinetic_energy": "Na 48%, O 40%"}, {"frequency_cm-1": 130, "symmetry": "B (⊥ b)", "relative_intensity": 4, "raman_active": true, "kinetic_energy": "O 49%, Na 30%"}, {"frequency_cm-1": 138, "symmetry": "A (∥ b)", "relative_intensity": 0, "raman_active": true, "kinetic_energy": "Na 36%, O 36%, S 27%", "motion": "bends S₄O₆ groups"}, {"frequency_cm-1": 147, "symmetry": "B (⊥ b)", "relative_intensity": 0, "raman_active": true, "kinetic_energy": "O 51%, S 46%", "motion": "bends S₄O₆ groups"}, {"frequency_cm-1": 171, "symmetry": "A (∥ b)", "relative_intensity": 0, "raman_active": true, "kinetic_energy": "Na 57%, O 28%, S 15%"}, {"frequency_cm-1": 183, "symmetry": "B (⊥ b)", "relative_intensity": 2, "raman_active": true, "kinetic_energy": "O 85%", "motion": "shifts H₂O groups"}, {"frequency_cm-1": 187, "symmetry": "B (⊥ b)", "relative_intensity": 14, "raman_active": true, "kinetic_energy": "Na 67%, O 26%"}, {"frequency_cm-1": 191, "symmetry": "A (∥ b)", "relative_intensity": 6, "raman_active": true, "kinetic_energy": "O 73%, Na 19%", "motion": "shifts H₂O groups"}, {"frequency_cm-1": 201, "symmetry": "A (∥ b)", "relative_intensity": 0, "raman_active": true, "kinetic_energy": "Na 45%, O 38%, S 16%"}, {"frequency_cm-1": 216, "symmetry": "B (⊥ b)", "relative_intensity": 17, "raman_active": true, "kinetic_energy": "Na 73%, O 22%"}, {"frequency_cm-1": 237, "symmetry": "A (∥ b)", "relative_intensity": 5, "raman_active": true, "kinetic_energy": "O 50%, Na 41%"}, {"frequency_cm-1": 267, "symmetry": "A (∥ b)", "relative_intensity": 0, "raman_active": true, "kinetic_energy": "O 77%, S 17%", "motion": "bends S₄O₆ groups"}, {"frequency_cm-1": 277, "symmetry": "B (⊥ b)", "relative_intensity": 0, "raman_active": true, "kinetic_energy": "Na 64%, O 30%"}, {"frequency_cm-1": 291, "symmetry": "B (⊥ b)", "relative_intensity": 1, "raman_active": true, "kinetic_energy": "O 71%, S 23%", "motion": "bends S₄O₆ groups"}, {"frequency_cm-1": 306, "symmetry": "A (∥ b)", "relative_intensity": 0, "raman_active": true, "kinetic_energy": "O 69%, S 30%", "motion": "bends S₄O₆ groups"}, {"frequency_cm-1": 306, "symmetry": "B (⊥ b)", "relative_intensity": 3, "raman_active": true, "kinetic_energy": "O 56%, S 42%", "motion": "bends S₄O₆ groups"}, {"frequency_cm-1": 380, "symmetry": "A (∥ b)", "relative_intensity": 1, "raman_active": true, "kinetic_energy": "S 63%, O 36%", "motion": "bends S₄O₆ groups"}, {"frequency_cm-1": 381, "symmetry": "B (⊥ b)", "relative_intensity": 3, "raman_active": true, "kinetic_energy": "S 65%, O 35%", "motion": "bends S₄O₆ groups"}, {"frequency_cm-1": 442, "symmetry": "A (∥ b)", "relative_intensity": 6, "raman_active": true, "kinetic_energy": "H 82%, O 17%", "motion": "turns H₂O groups"}, {"frequency_cm-1": 445, "symmetry": "B (⊥ b)", "relative_intensity": 31, "raman_active": true, "kinetic_energy": "H 77%, O 18%", "motion": "turns H₂O groups"}, {"frequency_cm-1": 497, "symmetry": "B (⊥ b)", "relative_intensity": 13, "raman_active": true, "kinetic_energy": "O 55%, H 31%", "motion": "bends S₄O₆ groups"}, {"frequency_cm-1": 517, "symmetry": "A (∥ b)", "relative_intensity": 0, "raman_active": true, "kinetic_energy": "O 50%, S 39%", "motion": "bends S₄O₆ groups"}, {"frequency_cm-1": 518, "symmetry": "A (∥ b)", "relative_intensity": 13, "raman_active": true, "kinetic_energy": "O 77%, S 19%", "motion": "bends S₄O₆ groups"}, {"frequency_cm-1": 520, "symmetry": "B (⊥ b)", "relative_intensity": 2, "raman_active": true, "kinetic_energy": "O 59%, H 22%, S 18%", "motion": "bends S₄O₆ groups"}, {"frequency_cm-1": 537, "symmetry": "A (∥ b)", "relative_intensity": 0, "raman_active": true, "kinetic_energy": "S 78%, O 17%", "motion": "stretches S–S"}, {"frequency_cm-1": 542, "symmetry": "B (⊥ b)", "relative_intensity": 6, "raman_active": true, "kinetic_energy": "H 44%, O 35%, S 21%"}, {"frequency_cm-1": 581, "symmetry": "A (∥ b)", "relative_intensity": 72, "raman_active": true, "kinetic_energy": "H 68%, O 16%, S 15%", "motion": "turns H₂O groups"}, {"frequency_cm-1": 617, "symmetry": "B (⊥ b)", "relative_intensity": 45, "raman_active": true, "kinetic_energy": "S 34%, H 34%, O 31%"}, {"frequency_cm-1": 625, "symmetry": "B (⊥ b)", "relative_intensity": 12, "raman_active": true, "kinetic_energy": "H 66%, O 22%", "motion": "turns H₂O groups"}, {"frequency_cm-1": 633, "symmetry": "A (∥ b)", "relative_intensity": 9, "raman_active": true, "kinetic_energy": "H 51%, O 26%, S 24%"}, {"frequency_cm-1": 672, "symmetry": "A (∥ b)", "relative_intensity": 5, "raman_active": true, "kinetic_energy": "H 57%, O 22%, S 20%", "motion": "turns H₂O groups"}, {"frequency_cm-1": 1024, "symmetry": "B (⊥ b)", "relative_intensity": 43, "raman_active": true, "kinetic_energy": "O 91%", "motion": "stretches S–O symmetrically"}, {"frequency_cm-1": 1051, "symmetry": "A (∥ b)", "relative_intensity": 19, "raman_active": true, "kinetic_energy": "O 88%", "motion": "stretches S–O symmetrically"}, {"frequency_cm-1": 1217, "symmetry": "B (⊥ b)", "relative_intensity": 40, "raman_active": true, "kinetic_energy": "O 56%, S 43%", "motion": "stretches S–O antisymmetrically"}, {"frequency_cm-1": 1220, "symmetry": "A (∥ b)", "relative_intensity": 3, "raman_active": true, "kinetic_energy": "O 56%, S 43%", "motion": "stretches S–O antisymmetrically"}, {"frequency_cm-1": 1235, "symmetry": "B (⊥ b)", "relative_intensity": 90, "raman_active": true, "kinetic_energy": "O 56%, S 44%", "motion": "stretches S–O antisymmetrically"}, {"frequency_cm-1": 1236, "symmetry": "A (∥ b)", "relative_intensity": 50, "raman_active": true, "kinetic_energy": "O 56%, S 44%", "motion": "stretches S–O antisymmetrically"}, {"frequency_cm-1": 1617, "symmetry": "B (⊥ b)", "relative_intensity": 9, "raman_active": true, "kinetic_energy": "H 92%", "motion": "bends H₂O groups"}, {"frequency_cm-1": 1624, "symmetry": "A (∥ b)", "relative_intensity": 4, "raman_active": true, "kinetic_energy": "H 93%", "motion": "bends H₂O groups"}, {"frequency_cm-1": 3631, "symmetry": "A (∥ b)", "relative_intensity": 42, "raman_active": true, "kinetic_energy": "H 96%", "motion": "stretches O–H"}, {"frequency_cm-1": 3634, "symmetry": "B (⊥ b)", "relative_intensity": 42, "raman_active": true, "kinetic_energy": "H 96%", "motion": "stretches O–H symmetrically"}, {"frequency_cm-1": 3724, "symmetry": "B (⊥ b)", "relative_intensity": 100, "raman_active": true, "kinetic_energy": "H 93%", "motion": "stretches O–H antisymmetrically"}, {"frequency_cm-1": 3729, "symmetry": "A (∥ b)", "relative_intensity": 5, "raman_active": true, "kinetic_energy": "H 93%", "motion": "stretches O–H antisymmetrically"}]}, "ground_state": {"method": "r²SCAN", "program": "dft", "energy_above_hull_meV_per_atom": 40, "magnetic_order": "none"}, "notes_on_the_results": {"notes": ["The second strongest line, at 1235 cm⁻¹, is 90% as strong as the strongest, so a small error could make them change places.", "The Born charges, as means over directions and each element's atoms, are 1.21 for Na, 0.49 for H, 1.35 for S and −1.22 for O. A line's dipole needn't follow from the mean Born charges, since their principal values run from 0.28 to 0.89 for H, from −0.41 to 3.50 for S and from −2.41 to −0.73 for O."]}, "run_times": {"this_property": ["r²SCAN DFPT Γ-point phonons, permittivity and Born charges with their ground state (18 atoms, 48 k-points, further k-points of its own for the field's response): 43 s on 16 vCPUs (AMD EPYC)."]}}